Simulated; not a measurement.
{"material": "amorphous Hf₀.₈Ti₀.₂O₁.₄₅N₀.₃₆ on 3C-SiC", "family": "amorphous insulators on silicon, germanium and other cubic channels", "design": {"channel": "3C-SiC", "host": "Hf", "guest": "Ti", "share": 0.2, "nitrogen": 0.2}, "what": "one periodic stack of amorphous Hf₀.₈Ti₀.₂O₁.₄₅N₀.₃₆ and 3C-SiC(001), with two interfaces", "formula": "Hf24Ti6C60N14O59Si70", "method": "A stack is periodic, with two abrupt interfaces on 3C-SiC(001), and has no native oxide, interlayer, hydrogen or fixed charge. Both of the channel's faces end in Si. The insulator has just enough extra anions to take the electrons of the faces' cut bonds. The insulator was melted and quenched between the faces by the learned potential PET-MAD, with every mass set to 25 u, under restraints that keep the channel whole, its back bonds free of anions, the anions apart and the film unpolarised. Then r²SCAN relaxed it for up to about eight steps at one k-point, with the channel's inner planes held, and lined up the two sides by the potentials at their atoms. The insulator's edges are medians over 6 cells of the glass alone, which PET-MAD quenched and r²SCAN relaxed. They are from PBE0 with 1/ε∞ of exact exchange, in one snapshot of PET-MAD's zero-point and 300 K vibrations. The channel's edges are HSE06's at r²SCAN's lattice, with the valence edge raised as spin–orbit coupling raises r²SCAN's. The code is our DFT code, but for the channel's lattice and spin–orbit shift and the glass's ε∞, which are VASP's.", "check_against_measurements": {"summary": "This method failed its check, against internal photoemission from one group on 12 channels and photoemission from seven groups on silicon. Between channels, a change in the insulator's conduction edge over the channel's valence edge was 0.68 eV off (root mean square), where 0.5 was allowed and predicting no change gives 0.70. A change of insulator was 0.69 eV off for electrons, against 0.64, and 0.87 for holes, against 0.92. Without silica, both were about twice as far off as predicting no change. Against internal photoemission, the conduction edges of insulators other than silica lay 0.5 eV too low on silicon, on average, and 0.5 eV too high on germanium. Barriers for holes were 0.7 eV too high on average, and Al₂O₃'s and HfO₂'s on silicon 0.9 to 2.3 eV too high. Nine of the alloy channels weren't compared, SiGe among them. The channel's gap, which the barrier for electrons subtracts, is unchecked, as are the density, the permittivity and the bonds.", "properties": {}}, "caveats": ["The potential feels no long-range field, and it sets where the ions near the interface end up, and so the interface's dipole. Melting eight pairs again in r²SCAN moved their mean barriers by up to 0.7 eV, and the standard errors leave that out.", "A stack has a gap if r²SCAN gives it over 0.3 eV at its one k-point. The others are averaged in, and the mean is unsound if they are the majority.", "By our own rule, a cell is partly crystallised if its cations' strongest Bragg peak is over half a perfect crystal's. Glassy ones have 0.15 to 0.4 of it, and some lie between.", "The hybrid's gaps of these glasses can miss those of real films by about 2 eV either way. Silica's is 9.9 eV against a measured 8.9 (Afanas'ev and Stesmans, 2000)."], "this_stack": {"electron_barrier_ev": 1.295, "hole_barrier_ev": 0.954, "r2scan_gap_at_one_k_point_ev": 1.654}, "mean_of_all_stacks": {"electron_barrier_ev": 1.629, "hole_barrier_ev": 0.621, "percent_with_a_gap": 100.0}, "partly_crystallised": false, "strongest_bragg_peak_of_the_cations": 0.412, "mean_atom_of_the_channel_faces": {"bonds_to_insulator_anions": 2.0, "bonds_to_insulator_cations": 0.0, "bonds_along_the_face": 0.0, "share_with_under_four_bonds": 0.0}, "largest_force_left_ev_angstrom": 0.049, "quench_ps": 13.8, "structure_from_learned_potential": {"lattice_angstrom": [[8.708, 4.354, 0.0], [-4.354, 8.708, 0.0], [0.0, 0.0, 29.365]], "sites_fractional": [["Si", 0.9608, 0.0072, 0.4532], ["Si", 0.329, 0.1084, 0.449], ["Si", 0.2036, 0.4034, 0.4438], ["Si", 0.5021, 0.5033, 0.4457], ["Si", 0.3859, 0.7968, 0.4445], ["Si", 0.6795, 0.8922, 0.444], ["Si", 0.6161, 0.2062, 0.4422], ["Si", 0.8995, 0.3023, 0.4418], ["Si", 0.7872, 0.5993, 0.4458], ["Si", 0.0881, 0.7004, 0.4456], ["C", 0.2534, 0.248, 0.4104], ["C", 0.3457, 0.9537, 0.41], ["C", 0.442, 0.6498, 0.4078], ["C", 0.5514, 0.3524, 0.4076], ["C", 0.6485, 0.0492, 0.407], ["C", 0.7435, 0.7484, 0.4071], ["C", 0.8492, 0.4528, 0.4078], ["C", 0.9468, 0.1492, 0.4083], ["C", 0.0417, 0.8577, 0.4127], ["C", 0.1453, 0.5517, 0.4086], ["Si", 0.1008, 0.1966, 0.372], ["Si", 0.194, 0.9037, 0.373], ["Si", 0.2969, 0.6, 0.3705], ["Si", 0.4017, 0.3005, 0.3709], ["Si", 0.4978, 0.9998, 0.3706], ["Si", 0.5954, 0.6985, 0.3708], ["Si", 0.6999, 0.4016, 0.3703], ["Si", 0.7989, 0.0987, 0.37], ["Si", 0.8958, 0.8014, 0.372], ["Si", 0.9979, 0.5007, 0.3705], ["C", 0.15, 0.05, 0.3336], ["C", 0.45, 0.15, 0.3336], ["C", 0.35, 0.45, 0.3336], ["C", 0.65, 0.55, 0.3336], ["C", 0.55, 0.85, 0.3336], ["C", 0.85, 0.95, 0.3336], ["C", 0.75, 0.25, 0.3336], ["C", 0.05, 0.35, 0.3336], ["C", 0.95, 0.65, 0.3336], ["C", 0.25, 0.75, 0.3336], ["Si", 0.0, 0.0, 0.2965], ["Si", 0.3, 0.1, 0.2965], ["Si", 0.2, 0.4, 0.2965], ["Si", 0.5, 0.5, 0.2965], ["Si", 0.4, 0.8, 0.2965], ["Si", 0.7, 0.9, 0.2965], ["Si", 0.6, 0.2, 0.2965], ["Si", 0.9, 0.3, 0.2965], ["Si", 0.8, 0.6, 0.2965], ["Si", 0.1, 0.7, 0.2965], ["C", 0.25, 0.25, 0.2595], ["C", 0.35, 0.95, 0.2595], ["C", 0.45, 0.65, 0.2595], ["C", 0.55, 0.35, 0.2595], ["C", 0.65, 0.05, 0.2595], ["C", 0.75, 0.75, 0.2595], ["C", 0.85, 0.45, 0.2595], ["C", 0.95, 0.15, 0.2595], ["C", 0.05, 0.85, 0.2595], ["C", 0.15, 0.55, 0.2595], ["Si", 0.1, 0.2, 0.2224], ["Si", 0.2, 0.9, 0.2224], ["Si", 0.3, 0.6, 0.2224], ["Si", 0.4, 0.3, 0.2224], ["Si", 0.5, 1.0, 0.2224], ["Si", 0.6, 0.7, 0.2224], ["Si", 0.7, 0.4, 0.2224], ["Si", 0.8, 0.1, 0.2224], ["Si", 0.9, 0.8, 0.2224], ["Si", 1.0, 0.5, 0.2224], ["C", 0.15, 0.05, 0.1853], ["C", 0.45, 0.15, 0.1853], ["C", 0.35, 0.45, 0.1853], ["C", 0.65, 0.55, 0.1853], ["C", 0.55, 0.85, 0.1853], ["C", 0.85, 0.95, 0.1853], ["C", 0.75, 0.25, 0.1853], ["C", 0.05, 0.35, 0.1853], ["C", 0.95, 0.65, 0.1853], ["C", 0.25, 0.75, 0.1853], ["Si", 0.0, 0.0, 0.1483], ["Si", 0.3, 0.1, 0.1483], ["Si", 0.2, 0.4, 0.1483], ["Si", 0.5, 0.5, 0.1483], ["Si", 0.4, 0.8, 0.1483], ["Si", 0.7, 0.9, 0.1483], ["Si", 0.6, 0.2, 0.1483], ["Si", 0.9, 0.3, 0.1483], ["Si", 0.8, 0.6, 0.1483], ["Si", 0.1, 0.7, 0.1483], ["C", 0.25, 0.25, 0.1112], ["C", 0.35, 0.95, 0.1112], ["C", 0.45, 0.65, 0.1112], ["C", 0.55, 0.35, 0.1112], ["C", 0.65, 0.05, 0.1112], ["C", 0.75, 0.75, 0.1112], ["C", 0.85, 0.45, 0.1112], ["C", 0.95, 0.15, 0.1112], ["C", 0.05, 0.85, 0.1112], ["C", 0.15, 0.55, 0.1112], ["Si", 0.1005, 0.1984, 0.0736], ["Si", 0.2026, 0.8975, 0.0752], ["Si", 0.301, 0.5979, 0.0747], ["Si", 0.3997, 0.2994, 0.0743], ["Si", 0.499, 0.0019, 0.0746], ["Si", 0.6, 0.7024, 0.0744], ["Si", 0.7036, 0.4012, 0.0726], ["Si", 0.8002, 0.1013, 0.0751], ["Si", 0.8992, 0.7998, 0.0755], ["Si", 0.9963, 0.4965, 0.0726], ["C", 0.1558, 0.0455, 0.0384], ["C", 0.45, 0.1518, 0.0374], ["C", 0.3497, 0.4488, 0.0368], ["C", 0.6535, 0.5565, 0.0347], ["C", 0.5489, 0.8518, 0.0379], ["C", 0.8507, 0.9496, 0.0392], ["C", 0.7522, 0.2478, 0.0361], ["C", 0.045, 0.3448, 0.0334], ["C", 0.9462, 0.6519, 0.0367], ["C", 0.2527, 0.7472, 0.0381], ["Si", 0.0077, 0.9851, 0.0046], ["Si", 0.3039, 0.0939, 0.0002], ["Si", 0.1998, 0.3967, 0.9996], ["Si", 0.4995, 0.5021, 0.0011], ["Si", 0.3999, 0.7995, 0.0009], ["Si", 0.6949, 0.9224, 0.0032], ["Si", 0.5985, 0.2045, 0.0003], ["Si", 0.9021, 0.265, 0.9952], ["Si", 0.7934, 0.6351, 0.9979], ["Si", 0.1029, 0.6934, 0.0034], ["O", 0.9012, 0.1269, 0.5847], ["N", 0.6394, 0.0567, 0.9706], ["Hf", 0.1953, 0.8479, 0.8865], ["O", 0.7349, 0.464, 0.7957], ["Hf", 0.8612, 0.6216, 0.7741], ["O", 0.6702, 0.1526, 0.7903], ["N", 0.0975, 0.5043, 0.5672], ["O", 0.4827, 0.1101, 0.7002], ["O", 0.669, 0.6221, 0.5651], ["O", 0.5563, 0.3583, 0.9747], ["O", 0.1529, 0.8922, 0.8232], ["O", 0.0579, 0.6318, 0.794], ["O", 0.3845, 0.446, 0.6195], ["O", 0.2013, 0.246, 0.5774], ["O", 0.6965, 0.6228, 0.7252], ["Hf", 0.0139, 0.2662, 0.5423], ["Hf", 0.382, 0.1656, 0.5509], ["O", 0.9619, 0.1177, 0.9749], ["O", 0.3957, 0.4091, 0.894], ["Ti", 0.5296, 0.4821, 0.5782], ["N", 0.2027, 0.6344, 0.6395], ["Ti", 0.7571, 0.4322, 0.9046], ["Hf", 0.1901, 0.6823, 0.5734], ["O", 0.9978, 0.7872, 0.8956], ["N", 0.1721, 0.0368, 0.7505], ["O", 0.4661, 0.1682, 0.617], ["O", 0.2365, 0.747, 0.474], ["O", 0.4481, 0.6485, 0.9739], ["O", 0.6795, 0.9198, 0.7505], ["Hf", 0.8087, 0.734, 0.8939], ["O", 0.7977, 0.7608, 0.8224], ["O", 0.4031, 0.6536, 0.561], ["Hf", 0.9112, 0.1262, 0.6534], ["Hf", 0.1338, 0.1175, 0.8134], ["Hf", 0.2542, 0.073, 0.6895], ["N", 0.635, 0.3345, 0.7209], ["N", 0.3548, 0.9447, 0.9682], ["O", 0.7003, 0.926, 0.8813], ["O", 0.4828, 0.1597, 0.4737], ["O", 0.3003, 0.2426, 0.8286], ["O", 0.8419, 0.3256, 0.948], ["O", 0.9124, 0.4496, 0.7334], ["O", 0.9952, 0.7797, 0.5617], ["O", 0.6613, 0.314, 0.8705], ["O", 0.0792, 0.0279, 0.6577], ["Hf", 0.7527, 0.9694, 0.8144], ["O", 0.0501, 0.3516, 0.4724], ["N", 0.8141, 0.9288, 0.4783], ["O", 0.1199, 0.355, 0.8971], ["Hf", 0.5366, 0.9748, 0.6294], ["O", 0.4972, 0.3378, 0.544], ["Hf", 0.4764, 0.3232, 0.6695], ["Ti", 0.6609, 0.0926, 0.723], ["O", 0.4471, 0.151, 0.8921], ["O", 0.4389, 0.5169, 0.7076], ["O", 0.3473, 0.4513, 0.4705], ["O", 0.6935, 0.9055, 0.574], ["N", 0.8455, 0.6305, 0.6414], ["O", 0.151, 0.55, 0.976], ["O", 0.1716, 0.0665, 0.8862], ["O", 0.7583, 0.2526, 0.4696], ["O", 0.4723, 0.4892, 0.8127], ["Hf", 0.7583, 0.7832, 0.6825], ["O", 0.9219, 0.075, 0.8117], ["N", 0.6419, 0.5582, 0.475], ["O", 0.2238, 0.6256, 0.8707], ["O", 0.2633, 0.0922, 0.4989], ["O", 0.942, 0.6453, 0.473], ["O", 0.4379, 0.9552, 0.5657], ["Hf", 0.4359, 0.6124, 0.871], ["O", 0.0287, 0.3168, 0.8082], ["O", 0.836, 0.5782, 0.9486], ["N", 0.2536, 0.2444, 0.9704], ["Hf", 0.3659, 0.6987, 0.6765], ["N", 0.7322, 0.0013, 0.6648], ["Ti", 0.5757, 0.4853, 0.7533], ["Hf", 0.8068, 0.4516, 0.6736], ["O", 0.637, 0.4095, 0.6303], ["O", 0.9269, 0.7836, 0.7308], ["Hf", 0.0814, 0.49, 0.8478], ["Hf", 0.1186, 0.8249, 0.76], ["Ti", 0.4741, 0.3111, 0.8497], ["O", 0.858, 0.3963, 0.5518], ["O", 0.0592, 0.842, 0.9778], ["Hf", 0.8841, 0.953, 0.5444], ["O", 0.2831, 0.7512, 0.7342], ["N", 0.002, 0.0855, 0.504], ["O", 0.6342, 0.5906, 0.8944], ["O", 0.3494, 0.9112, 0.6575], ["Hf", 0.8777, 0.5879, 0.5722], ["Hf", 0.5144, 0.978, 0.9142], ["Hf", 0.8406, 0.2894, 0.7768], ["O", 0.8529, 0.1746, 0.7196], ["Hf", 0.1725, 0.4193, 0.6274], ["O", 0.8901, 0.5271, 0.8674], ["Hf", 0.5532, 0.7862, 0.5402], ["Ti", 0.2528, 0.2342, 0.9051], ["N", 0.5301, 0.8477, 0.4745], ["O", 0.7416, 0.7873, 0.9716], ["N", 0.4126, 0.8181, 0.8824], ["O", 0.263, 0.2794, 0.6773], ["O", 0.9658, 0.3365, 0.6464], ["O", 0.5637, 0.7678, 0.6557]]}, "structure_after_r2scan": {"lattice_angstrom": [[8.708, 4.354, 0.0], [-4.354, 8.708, 0.0], [0.0, 0.0, 29.365]], "sites_fractional": [["Si", 0.964, 0.0037, 0.451], ["Si", 0.3292, 0.1083, 0.4485], ["Si", 0.2063, 0.4026, 0.4428], ["Si", 0.5035, 0.5041, 0.4454], ["Si", 0.39, 0.7976, 0.4438], ["Si", 0.6838, 0.8934, 0.443], ["Si", 0.6184, 0.2059, 0.4413], ["Si", 0.902, 0.3008, 0.4418], ["Si", 0.7901, 0.6, 0.4451], ["Si", 0.0917, 0.6997, 0.445], ["C", 0.2551, 0.2474, 0.4098], ["C", 0.3465, 0.9541, 0.4098], ["C", 0.4435, 0.6495, 0.4074], ["C", 0.5531, 0.3529, 0.4076], ["C", 0.6507, 0.0498, 0.4063], ["C", 0.7463, 0.7483, 0.4064], ["C", 0.8509, 0.4521, 0.408], ["C", 0.9481, 0.1486, 0.4075], ["C", 0.0441, 0.8559, 0.4118], ["C", 0.1472, 0.5511, 0.4082], ["Si", 0.1018, 0.1967, 0.3717], ["Si", 0.1957, 0.9033, 0.3727], ["Si", 0.2981, 0.6001, 0.3704], ["Si", 0.4029, 0.3006, 0.3709], ["Si", 0.4989, 0.0002, 0.3706], ["Si", 0.5969, 0.6987, 0.3707], ["Si", 0.7012, 0.4017, 0.3704], ["Si", 0.8, 0.099, 0.3697], ["Si", 0.8973, 0.801, 0.3716], ["Si", 0.9989, 0.5007, 0.3706], ["C", 0.15, 0.05, 0.3336], ["C", 0.45, 0.15, 0.3336], ["C", 0.35, 0.45, 0.3336], ["C", 0.65, 0.55, 0.3336], ["C", 0.55, 0.85, 0.3336], ["C", 0.85, 0.95, 0.3336], ["C", 0.75, 0.25, 0.3336], ["C", 0.05, 0.35, 0.3336], ["C", 0.95, 0.65, 0.3336], ["C", 0.25, 0.75, 0.3336], ["Si", 0.0, 0.0, 0.2965], ["Si", 0.3, 0.1, 0.2965], ["Si", 0.2, 0.4, 0.2965], ["Si", 0.5, 0.5, 0.2965], ["Si", 0.4, 0.8, 0.2965], ["Si", 0.7, 0.9, 0.2965], ["Si", 0.6, 0.2, 0.2965], ["Si", 0.9, 0.3, 0.2965], ["Si", 0.8, 0.6, 0.2965], ["Si", 0.1, 0.7, 0.2965], ["C", 0.25, 0.25, 0.2595], ["C", 0.35, 0.95, 0.2595], ["C", 0.45, 0.65, 0.2595], ["C", 0.55, 0.35, 0.2595], ["C", 0.65, 0.05, 0.2595], ["C", 0.75, 0.75, 0.2595], ["C", 0.85, 0.45, 0.2595], ["C", 0.95, 0.15, 0.2595], ["C", 0.05, 0.85, 0.2595], ["C", 0.15, 0.55, 0.2595], ["Si", 0.1, 0.2, 0.2224], ["Si", 0.2, 0.9, 0.2224], ["Si", 0.3, 0.6, 0.2224], ["Si", 0.4, 0.3, 0.2224], ["Si", 0.5, 1.0, 0.2224], ["Si", 0.6, 0.7, 0.2224], ["Si", 0.7, 0.4, 0.2224], ["Si", 0.8, 0.1, 0.2224], ["Si", 0.9, 0.8, 0.2224], ["Si", 1.0, 0.5, 0.2224], ["C", 0.15, 0.05, 0.1853], ["C", 0.45, 0.15, 0.1853], ["C", 0.35, 0.45, 0.1853], ["C", 0.65, 0.55, 0.1853], ["C", 0.55, 0.85, 0.1853], ["C", 0.85, 0.95, 0.1853], ["C", 0.75, 0.25, 0.1853], ["C", 0.05, 0.35, 0.1853], ["C", 0.95, 0.65, 0.1853], ["C", 0.25, 0.75, 0.1853], ["Si", 0.0, 0.0, 0.1483], ["Si", 0.3, 0.1, 0.1483], ["Si", 0.2, 0.4, 0.1483], ["Si", 0.5, 0.5, 0.1483], ["Si", 0.4, 0.8, 0.1483], ["Si", 0.7, 0.9, 0.1483], ["Si", 0.6, 0.2, 0.1483], ["Si", 0.9, 0.3, 0.1483], ["Si", 0.8, 0.6, 0.1483], ["Si", 0.1, 0.7, 0.1483], ["C", 0.25, 0.25, 0.1112], ["C", 0.35, 0.95, 0.1112], ["C", 0.45, 0.65, 0.1112], ["C", 0.55, 0.35, 0.1112], ["C", 0.65, 0.05, 0.1112], ["C", 0.75, 0.75, 0.1112], ["C", 0.85, 0.45, 0.1112], ["C", 0.95, 0.15, 0.1112], ["C", 0.05, 0.85, 0.1112], ["C", 0.15, 0.55, 0.1112], ["Si", 0.1011, 0.1977, 0.0733], ["Si", 0.2029, 0.8972, 0.0747], ["Si", 0.3013, 0.598, 0.0743], ["Si", 0.4, 0.2987, 0.0739], ["Si", 0.4993, 0.001, 0.0743], ["Si", 0.6005, 0.7019, 0.0739], ["Si", 0.7041, 0.4011, 0.0724], ["Si", 0.8007, 0.1011, 0.0749], ["Si", 0.8995, 0.7994, 0.0753], ["Si", 0.997, 0.4964, 0.0725], ["C", 0.1564, 0.0448, 0.0378], ["C", 0.4507, 0.1503, 0.0371], ["C", 0.3507, 0.4488, 0.0366], ["C", 0.6553, 0.5563, 0.0339], ["C", 0.5495, 0.8511, 0.0374], ["C", 0.8515, 0.9494, 0.0393], ["C", 0.7535, 0.2481, 0.0359], ["C", 0.0464, 0.3444, 0.0333], ["C", 0.947, 0.6513, 0.0366], ["C", 0.2535, 0.7473, 0.0373], ["Si", 0.0073, 0.9853, 0.0044], ["Si", 0.3055, 0.0914, 0.9994], ["Si", 0.201, 0.3968, 0.9994], ["Si", 0.5009, 0.501, 0.0009], ["Si", 0.4011, 0.7989, 0.9996], ["Si", 0.6969, 0.9208, 0.0034], ["Si", 0.6002, 0.2036, 0.0004], ["Si", 0.9038, 0.2656, 0.9952], ["Si", 0.7969, 0.6344, 0.9968], ["Si", 0.1029, 0.6933, 0.003], ["O", 0.9368, 0.1141, 0.5837], ["N", 0.6438, 0.056, 0.9708], ["Hf", 0.2165, 0.8502, 0.8858], ["O", 0.7628, 0.4638, 0.7931], ["Hf", 0.8883, 0.6223, 0.7723], ["O", 0.7003, 0.1498, 0.787], ["N", 0.13, 0.4982, 0.5638], ["O", 0.5179, 0.1094, 0.6978], ["O", 0.7038, 0.6129, 0.5616], ["O", 0.5551, 0.3561, 0.9751], ["O", 0.1799, 0.8911, 0.8216], ["O", 0.0841, 0.6291, 0.7924], ["O", 0.42, 0.436, 0.6147], ["O", 0.2317, 0.2407, 0.5762], ["O", 0.7278, 0.6203, 0.7221], ["Hf", 0.0442, 0.2536, 0.5408], ["Hf", 0.4091, 0.1553, 0.5484], ["O", 0.9628, 0.118, 0.9745], ["O", 0.4118, 0.4078, 0.8905], ["Ti", 0.5663, 0.4684, 0.5747], ["N", 0.2417, 0.6286, 0.635], ["Ti", 0.7762, 0.4346, 0.9018], ["Hf", 0.2211, 0.6765, 0.5689], ["O", 0.0163, 0.7905, 0.8932], ["N", 0.2027, 0.0322, 0.7484], ["O", 0.5002, 0.1604, 0.6137], ["O", 0.2406, 0.7464, 0.4733], ["O", 0.4504, 0.6468, 0.9729], ["O", 0.7121, 0.9156, 0.7481], ["Hf", 0.8273, 0.7378, 0.8929], ["O", 0.8209, 0.7596, 0.8209], ["O", 0.4332, 0.6456, 0.5556], ["Hf", 0.9487, 0.121, 0.6522], ["Hf", 0.1626, 0.1156, 0.8112], ["Hf", 0.291, 0.0696, 0.6885], ["N", 0.6689, 0.3348, 0.7181], ["N", 0.3571, 0.943, 0.9656], ["O", 0.7186, 0.9276, 0.8795], ["O", 0.4859, 0.1565, 0.4723], ["O", 0.3361, 0.2353, 0.8209], ["O", 0.8484, 0.3294, 0.9479], ["O", 0.9423, 0.4472, 0.7317], ["O", 0.0229, 0.7722, 0.5583], ["O", 0.6832, 0.3162, 0.867], ["O", 0.1171, 0.0248, 0.656], ["Hf", 0.7788, 0.9695, 0.8129], ["O", 0.0555, 0.3482, 0.471], ["N", 0.8187, 0.9257, 0.4778], ["O", 0.1433, 0.3499, 0.8932], ["Hf", 0.5697, 0.9662, 0.625], ["O", 0.5305, 0.3254, 0.5404], ["Hf", 0.511, 0.3176, 0.6662], ["Ti", 0.696, 0.0844, 0.72], ["O", 0.4677, 0.1521, 0.8906], ["O", 0.4722, 0.5134, 0.7032], ["O", 0.3493, 0.4501, 0.4697], ["O", 0.7179, 0.8959, 0.5722], ["N", 0.8803, 0.6228, 0.6392], ["O", 0.1517, 0.5494, 0.9758], ["O", 0.1984, 0.0688, 0.8833], ["O", 0.7599, 0.2514, 0.4687], ["O", 0.4967, 0.4898, 0.8103], ["Hf", 0.7928, 0.7774, 0.6793], ["O", 0.95, 0.0704, 0.8087], ["N", 0.643, 0.5637, 0.4748], ["O", 0.2433, 0.6274, 0.8707], ["O", 0.2691, 0.096, 0.4995], ["O", 0.9461, 0.6438, 0.4724], ["O", 0.4643, 0.9467, 0.5626], ["Hf", 0.4552, 0.6128, 0.869], ["O", 0.0557, 0.3157, 0.8063], ["O", 0.848, 0.5825, 0.9474], ["N", 0.2584, 0.2448, 0.9701], ["Hf", 0.3974, 0.6983, 0.6745], ["N", 0.7674, 0.9956, 0.6616], ["Ti", 0.6057, 0.4842, 0.7498], ["Hf", 0.8394, 0.4449, 0.6718], ["O", 0.6735, 0.398, 0.6265], ["O", 0.9581, 0.7802, 0.7284], ["Hf", 0.1031, 0.491, 0.8466], ["Hf", 0.1484, 0.8224, 0.7585], ["Ti", 0.4939, 0.3118, 0.846], ["O", 0.8891, 0.3847, 0.5505], ["O", 0.0564, 0.8415, 0.9777], ["Hf", 0.9057, 0.9449, 0.5433], ["O", 0.3107, 0.7447, 0.7322], ["N", 0.0129, 0.0783, 0.501], ["O", 0.6537, 0.5915, 0.8912], ["O", 0.3831, 0.9076, 0.6558], ["Hf", 0.9112, 0.5777, 0.5696], ["Hf", 0.5332, 0.979, 0.9125], ["Hf", 0.8683, 0.288, 0.7745], ["O", 0.8836, 0.1722, 0.7169], ["Hf", 0.2074, 0.4143, 0.625], ["O", 0.9133, 0.5275, 0.8665], ["Hf", 0.5821, 0.7716, 0.5354], ["Ti", 0.2759, 0.2344, 0.9059], ["N", 0.5349, 0.8484, 0.4725], ["O", 0.7431, 0.787, 0.971], ["N", 0.4329, 0.8189, 0.8799], ["O", 0.2984, 0.2755, 0.6745], ["O", 0.0003, 0.3315, 0.6442], ["O", 0.597, 0.7631, 0.6533]]}, "definitions": "The barrier for holes is the channel's valence edge less the insulator's, and that for electrons is the insulator's conduction edge less the channel's. By our own rule, the glass's valence edge passes over one filled level for every 20 anions, which in oxides usually puts it 0.2 to 0.7 eV under the highest, and with nitrogen can put it further. Its conduction edge passes over up to as many empty levels that are spread over fewer than ten atoms.", "run_times": ["r²SCAN and HSE06 on the channel's crystal in our DFT code (8 atoms): 9 s on 16 vCPUs (AMD EPYC).", "melt, quench and vibrations of the glass with PET-MAD, 6 runs (99 atoms): 696 to 803 s each on 4 vCPUs (Intel Xeon).", "r²SCAN relaxation of the glass in our DFT code, 6 runs (99 atoms): 232 to 465 s each on 16 vCPUs (AMD EPYC, Intel Xeon).", "levels of the glass in our DFT code, once with HSE06 and twice with dielectric-dependent PBE0, 6 runs (99 atoms): 440 to 989 s each on 16 vCPUs (AMD EPYC, Intel Xeon).", "melt and quench of the insulator on the channel with PET-MAD, 10 runs (233 atoms): 725 to 1,507 s each on 16 vCPUs (AMD EPYC, Intel Xeon).", "r²SCAN relaxation of the stack in our DFT code, 10 runs (233 atoms): 104 to 353 s each on 16 vCPUs (AMD EPYC, Intel Xeon)."]}